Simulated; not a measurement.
{"formula": "AuCl", "space_group": "P4_2/ncm", "property": "relaxed structure and formation energy", "method": {"name": "r²SCAN+rVV10", "program": "our DFT code", "known_error": "On layered crystals in our tests, it missed measured formation enthalpies by 0.08 eV per atom and volumes by 1.9% on average. Its competing phases and elements may have used any of our builds. Put on one zero, their energies agreed within 0.13 meV per atom in nine of ten, but about one magnetic run in fifty ended in another state."}, "notes": ["A learned potential took the relaxation's first steps, and DFT finished it. No distortion of lower symmetry was looked for, except any that an order of spins or orbitals brings, so the crystal may be unstable against one.", "The values with spin–orbit coupling rest on a further run, with no atom moved. All the others leave it out. In our tests on six compounds, our DFT code and VASP differed by 0.01 eV per atom on average in the coupling's effect on the formation energy.", "The hull is built from a list of measured and predicted phases of these elements, in the same method. Most of those were relaxed by a learned potential and then loosely by DFT, which in a few left the potential's cell as it was.", "In our tests the cohesive energies of 22 transition metals missed by 0.4 eV per atom on average, and a compound carries its elements' errors in proportion.", "The formation energy is relative to fcc Au and Cl₂ molecules.", "In our tests on compounds of Rh, Ir, Pd, Pt or Au with oxygen or a halogen, the gap in r²SCAN+rVV10 was typically 30 to 50% narrower than HSE06's, which may itself be too wide."], "values": {"formation_energy_eV_per_atom": -0.298, "energy_above_hull_meV_per_atom": 18, "cohesive_energy_eV_per_atom": 2.86, "band_gap_eV": 2.1, "gap_is_direct": true, "least_direct_gap_eV": 2.1, "density_g_per_cm3": 7.95, "volume_Å3_per_atom": 24.26, "magnetic_order": "none", "formation_energy_with_spin_orbit_eV_per_atom": -0.273, "band_gap_with_spin_orbit_eV": 2.03, "least_direct_gap_with_spin_orbit_eV": 2.03, "dimensions_of_bonding": 2, "is_polar": false, "nearest_neighbours_Å": {"Au–Cl": 2.33}, "neighbours": {"Au": "2 Cl at 2.33 Å (180° apart) and 4 Au at 2.99 Å", "Cl": "2 Au at 2.33 Å (80° apart)"}, "lowest_mixture_of_other_formulas": [{"formula": "AuCl2", "space_group": "P-1", "share_of_atoms": 0.75, "formation_energy_eV_per_atom": -0.421, "structure_is_from": "the Materials Project"}, {"formula": "Au", "share_of_atoms": 0.25}], "energy_above_that_mixture_meV_per_atom": 18}, "measured": ["Measured on AuCl (I41/amd): cohesive energy 129.2 kcal/mol (298 K).", "Measured on AuCl (I41/amd): cohesive energy 526 kJ/mol (heats of formation).", "Measured on AuCl (I41/amd): density 7.8 g/cm³ (293 K, pycnometry).", "Measured on AuCl (I41/amd): density 7.57 g/cm³.", "Measured on AuCl (I41/amd): formation enthalpy -35 kJ/mol, or -0.181 eV/atom (298 K).", "Measured on AuCl (I41/amd): formation enthalpy -35 kJ/mol (298 K, thermochemical tables).", "Measured on AuCl (I41/amd): formation enthalpy -35.2 kJ/mol (298 K)."], "structure": {"origin_choice": 2, "cell": {"a": 4.225, "c": 10.873}, "sites": [["Au", "4c", 0, 0, 0.5], ["Cl", "4e", 0.25, 0.25, 0.1649]], "relaxed_in": "r²SCAN+rVV10", "before_relaxation": {"source": "a calculated one from the Alexandria database", "space_group": "P4_2/ncm", "origin_choice": 2, "cell": {"a": 4.408, "c": 11.945}, "sites": [["Au", "4c", 0, 0, 0.5], ["Cl", "4e", 0.25, 0.25, 0.147]]}}, "notes_on_the_results": {"notes": ["The strongest bonds, judged by their lengths, form layers, and the shortest contact between those is Cl–Cl at 3.51 Å.", "Another structure of this formula, one from the Materials Project in space group I4_1/amd, lies 9 meV per atom below the crystal. That structure has a formation energy of −0.307 eV per atom and 24.3 Å³ per atom, and is listed with 8 atoms in its primitive cell. On its own mesh of k-points, that structure's gap is 1.8 eV in r²SCAN+rVV10. The Materials Project or the COD lists a sample in that space group.", "No moments survive from a start with parallel spins.", "The band gap is direct, at a point near k = (0, 0, 0.15). Here k is in the reciprocal axes of the conventional cell."]}, "run_times": {"relaxation_and_ground_state": ["The learned potential PET-MAD, first guess at the structure, which DFT may not use (8 atoms): 16 s on 4 vCPUs (AMD EPYC).", "Our DFT code, r²SCAN+rVV10 single point, 2 runs (8 atoms): 7 s (50 k-points, spin-polarised) and 10 s (32 k-points) on 4 vCPUs (Intel Xeon).", "Our DFT code, r²SCAN+rVV10 relaxation, 2 runs (8 atoms): 18 s (50 k-points, 8 steps) and 21 s (64 k-points, 4 steps) on 4 vCPUs (Intel Xeon).", "Our DFT code, r²SCAN+rVV10 relaxation (8 atoms, 196 k-points, 4 steps): 7 s on 16 vCPUs (Intel Xeon).", "Our DFT code, r²SCAN+rVV10 single point with band energies, 3 runs (8 atoms, 64 k-points): from 8 s (bands at 40 k-points) to 14 s (bands at 14 k-points) on 4 vCPUs (Intel Xeon), summing to 30 s.", "Our DFT code, r²SCAN+rVV10+SOC single point with band energies (8 atoms, 32 k-points, bands at 10 k-points): 17 s on 4 vCPUs (Intel Xeon).", "Together these used 9.8 vCPU-minutes."]}}